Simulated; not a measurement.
{"formula": "K2LiCrH6", "space_group": "P-3m1", "property": "magnetocrystalline anisotropy and orbital moments", "method": {"name": "r²SCAN with spin–orbit coupling, in the projected form, by second variation", "program": "dft", "known_error": "On insulators with first-row d³ or high-spin d⁵ ions in our tests, it missed the measured anisotropy by up to 0.35 meV per magnetic atom. On eight of those in the DFT code, second variation missed by up to 0.13 meV, which was half of that crystal's measured value, and gave the wrong sign for one with a tiny anisotropy. r²SCAN has no unique form for spins that can tilt. On 60 random magnets with small cells, in the DFT code but with older PAW data and coarser k-meshes, the spin–orbit part in its multicollinear form, which we trust less, differed from the projected form's by a median of 21%, and had the other sign for 6. In the projected form, second variation came within 10% of self-consistent runs for 56 of the 58 of those that had both."}, "notes": ["These values belong to the calculated collinear order, which may well not be the real one, and another order would have others.", "The anisotropy is for 0 K, and includes the dipolar energy. We haven't tested the orbital moments against measurements.", "The remaining notes are on the crystal's structure and ground state.", "r²SCAN can choose the wrong magnetic order, or give one to a crystal that really has none."], "caution": "The crystal's structure or ground state is in some doubt; see the notes after the results.", "structure": {"cell": {"a": 5.71, "c": 4.943}, "sites": [["K", "2d", "1/3", "2/3", 0.2673], ["Li", "1a", 0, 0, 0], ["Cr", "1b", 0, 0, 0.5], ["H", "6i", 0.1392, 0.8608, 0.7153]], "relaxed_in": "r²SCAN", "starting_structure": "a calculated one, made by putting other elements into a structure from the Materials Project or the Crystallography Open Database and relaxing it with the learned potential PET-OMat"}, "values": {"anisotropy_constant_MJ_per_m3": -0.075, "anisotropy_energy_meV_per_magnetic_atom": -0.065, "easy_plane_at_right_angles_to": "[0 −0.01 1]", "direction_is_clear_of_the_known_error": false, "orbital_moments_μB": {"spins along [0 −0.01 1]": {"Cr": -0.013}, "spins along a": {"Cr": -0.013}}}, "ground_state": {"method": "r²SCAN", "program": "dft", "energy_above_hull_meV_per_atom": 0, "magnetic_order": "antiferromagnetic"}, "notes_on_the_results": {"notes": ["In the calculated order, spins are opposed in all of the Cr–Cr pairs at 4.94 Å and in 2/3 at 5.71 Å. The real crystal's pattern can be another.", "Spin–orbit coupling is added to the collinear state by second variation. In r²SCAN the spin moments within atomic spheres are Cr ±2.11 μB. Without spin–orbit coupling, and on a rough k-mesh, the gap is about 3.4 eV.", "The spins come out lying in the plane at right angles to [0 −0.01 1]. Along [0 −0.01 1] they cost 0.065 meV per magnetic atom more, so K = −0.075 MJ/m³. In our tests on insulators semilocal functionals have missed by as much as this K, so which direction is easiest is in some doubt. The order has less symmetry than the crystal, and this is for the domain whose spins are reversed by the shortest step along [110] and kept by that along a.", "In meV per magnetic atom, the energy along a less that along [0 −0.01 1] is made of −0.055 from spin–orbit coupling in second variation and −0.011 from the dipolar fields between the atoms (without a sample's shape). Half the change in each element's spin–orbit energy is K +0.001, Li +0.000, Cr −0.056, H +0.000. That splits what two elements cause together equally between them, and would add up to the first part if second order were exact.", "Orbital moments are means over a site's atoms, projected on orthogonalised (Löwdin) atomic orbitals, in second variation, and positive where parallel to the atom's spin.", "The dipolar part is summed over the spin density of the run without spin–orbit coupling. It leaves out each atom's field on itself, taking an atom to be all the points that lie nearest to it. With touching spheres as the atoms, it would be −0.019 meV per magnetic atom, in place of −0.011.", "In its projected form, r²SCAN sees the spin density only along the direction that is being tested, so a tilt of the spins away from that direction has no exchange field.", "The finest k-mesh has 288 points, with a smearing of 0.05 eV. The directions are compared by their free energies at that smearing. The PAW data and the cutoff, of 561 eV, are the defaults of the DFT code.", "The remaining notes are on the crystal's structure and ground state.", "Without a U, the gap in r²SCAN of a compound with moments on an open d shell can be several times too narrow."]}, "run_times": {"this_property": ["r²SCAN single point (20 atoms, 36 k-points, spin-polarised): 15 s on 4 vCPUs (Intel Xeon).", "NumPy and SciPy, dipolar sum over the spin density: 11 s on 4 vCPUs (Intel Xeon).", "r²SCAN single point with force-theorem magnetic anisotropy, continued from the converged state, 2 runs (20 atoms, 36 k-points, spin-polarised): 44 s and 1.9 min (288-point k-mesh for the non-self-consistent bands) on 4 vCPUs (Intel Xeon).", "Together these used 12 vCPU-minutes."]}}